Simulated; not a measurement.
{"formula": "YSc2Ir", "space_group": "Cmcm", "property": "Mössbauer parameters", "of": {"nucleus": "193Ir"}, "method": {"name": "r²SCAN", "program": "dft", "known_error": "These runs use the DFT code's usual PAW data, as the ground state did."}, "notes": ["The hyperfine field rests on the calculated magnetic order, leaves out its orbital and dipolar parts, which can be as large, and isn't given as a value. It has hardly been tested at this nucleus, and may be several times off.", "Spin–orbit coupling is left out, which can move the gradients at and beside Ir. In our tests it moved some heavy elements' by next to nothing, and Bi's in Bi₂Se₃ by over half.", "The gradients are those of the magnetic state, whose order, uneven filling of the orbitals or slight distortion can give a site a gradient or an asymmetry that the structure's symmetry forbids.", "Where the asymmetry is near 1, the signs and Vzz's axis say little."], "caution": "The crystal's structure or ground state is in some doubt; see the notes after the results.", "structure": {"cell": {"a": 3.823, "b": 11.601, "c": 8.373}, "sites": [["Y", "4c", 0, 0.0625, 0.25], ["Sc", "8f", 0, 0.3518, 0.0632], ["Ir", "4c", 0, 0.7563, 0.25]], "relaxed_in": "r²SCAN", "starting_structure": "a calculated one from the Alexandria database"}, "values": {"sites": {"Ir": {"isomer_shift_mm_per_s": 2.64, "quadrupole_splitting_mm_per_s": 3.78, "Vzz_1e21_V_per_m2": 21.3, "asymmetry": 0.98, "contact_hyperfine_field_T": null}}}, "ground_state": {"method": "r²SCAN", "program": "dft", "energy_above_hull_meV_per_atom": 61, "magnetic_order": "ferromagnetic", "kind_of_order_is_decided_in_this_method": false}, "notes_on_the_results": {"notes": ["The parameters are for atoms at rest. Velocities are for the γ ray of 73 keV. The splitting has the sign of eQVzz, for the ground level's tabulated quadrupole moment Q of +751 mb (Stone, IAEA, INDC(NDS)-0833, 2021).", "At Ir the asymmetry is so near 1 that the quadrupole splitting and Vzz have no sign.", "At Ir the calculation gives a contact hyperfine field of +6.3 T, counted as positive along the crystal's net spin moment.", "By Löwdin's projections in the DFT code, Ir's d orbitals hold 8.19 electrons, and dxy + dx²−y² − (dxz + dyz)/2 − dz² is +0.02, with z along the axis of Vzz. These counts move charge from anions to cations, so they compare only between sites with like neighbours, and to about 0.03 electron. A positive imbalance makes Vzz more positive, but uneven p orbitals, which aren't counted, often outweigh it.", "The isomer shift is against Ir metal, from the density at the nucleus by a straight line that is fitted to the measured shifts of 7 sites. So few sites make the known error itself unsure, and five of them are complex ions, which we calculated in salts of our own choice.", "The remaining notes are on the crystal's structure and ground state.", "The magnetic order is undecided, since a rougher run with opposed spins, which are slight within the atomic spheres, ended near or below parallel spins and wasn't followed up. DFT often gives a metal weak moments that the real one lacks, so this one's may not be real."]}, "run_times": {"this_property": ["r²SCAN single point with electric field gradients (8 atoms, 2,100 k-points, spin-polarised): 1.9 min on 16 vCPUs (Intel Xeon).", "r²SCAN single point with electric field gradients on a coarser k-mesh as a check (8 atoms, 960 k-points, spin-polarised): 4.5 min on 4 vCPUs (Intel Xeon).", "r²SCAN single point (8 atoms, 432 k-points, spin-polarised): 42 s on 16 vCPUs (Intel Xeon).", "Together these used 59 vCPU-minutes."]}}